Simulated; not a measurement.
{"material": "LuAuSi", "space_group": "P-6m2 (187)", "method": "Plane-wave PAW DFT in our DFT code, on a perfect, fully ordered crystal, which may really be disordered, or stable only at another pressure or temperature. The main method, r²SCAN, relaxed it at 0 K within its space group, and searched its primitive cell for a lower electronic or magnetic state. Its Fermi surface is in r²SCAN, PBEsol, LAK (the meta-GGA of Lebeda, Aschebrock and Kümmel), HSE06 and r²SCAN with spin–orbit coupling, all from that structure and any moments, with no further search. Spin–orbit coupling is left out unless it's named. The interpolated bands were cut into sheets at a row of energies, for a thermal mean at 295 K, and Chambers's formula was summed over the electrons' semiclassical orbits on them, without magnetic breakdown. Except in any section on phonons, the scattering isn't calculated. Every state is assumed to have either the same mean free path λ or the same relaxation time, whose size then cancels from the weak-field Hall coefficient.", "definitions": "The Hall tensor R is that of E = (R B) × J, and is negative for electrons. Its mean is a third of its trace. The Hall density is 1/|eR|, from that mean, and counts the carriers only for a single round pocket. ρλ is the resistivity times an equal path, and its mean is that of the mean conductivity. The Hall mobility is the size of the mean R over the mean resistivity, so in an anisotropic metal it mixes directions. It's left out where the anisotropy is extreme, or puts it above the mobility for every choice of axes. The ballistic conductance is per area of the named plane. x lies along a, y in the plane of a and b, and z at right angles to both.", "tests": "Our tests, as shares of a Hall tensor's largest component (or of 0.5e-10 m³/C, if that is more), for assumed scattering: in the main method, finer meshes and sheets moved about 4,000 metals' tensors at 0 K by a median 0.3%, about one in 100 by over 10%, and the worst by 56%. Our own sum over the triangles stands in for the orbits where the usual sheets failed, where ρλ differs over tenfold between directions, or where the tensors at 0 and 295 K lie very far apart. In PBEsol, VASP with BoltzTraP2 repeated 131 cells of up to 8 atoms within a median 2.5% for equal paths and 5% for equal times, though a tenth were over about 20% off, and the worst 73%. The finer settings moved the mean transverse magnetoresistance at 100 T nm by a median 0.3% of itself and up to 20%, where it's over 0.001%. HSE06's k-mesh is twice as coarse as the others', and neither it nor the phonons' meshes were tested.", "lab_check": "Our Hall coefficients missed their lab check, which was fixed beforehand for equal paths. In 15 nonmagnetic compounds at room temperature, two of them silicides and none an aluminide, the main method's differed from the measured ones by a median 59%, with one sign wrong, and 5 of 14 elements' signs were wrong too. For equal times the compounds' differed by 57%, with no sign wrong. With the phonons' own scattering they differed by 39%, with no sign wrong, in the 14 that gave a value. Most of the measurements are of films or were read off figures, and three doubtful ones were left out. Other studies of three of our worst misses, which we looked for only afterwards, differ from those used by up to tenfold and lie nearer to ours, so these figures may overstate our errors up to twofold.", "doubts": ["Some of these results are doubtful; see the notes after them."], "with_the_phonons'_scattering": "Its phonons weren't calculated, so its stability is unchecked too.", "Hall_coefficient_at_295_K_for_assumed_scattering_1e-10_m3_C": {"r²SCAN": {"equal_mean_free_paths": {"field along a": -30.0, "field along c": 19.1, "mean": -13.6}, "equal_relaxation_times": {"field along a": 32.7, "field along c": 93.9, "mean": 53.1}}, "PBEsol": {"equal_mean_free_paths": {"field along a": -26.0, "field along c": 6.5, "mean": -15.1}, "equal_relaxation_times": {"field along a": 24.8, "field along c": 74.3, "mean": 41.3}}, "LAK": {"equal_mean_free_paths": {"field along a": -30.9, "field along c": 18.2, "mean": -14.5}, "equal_relaxation_times": {"field along a": 33.4, "field along c": 94.5, "mean": 53.8}}, "HSE06": {"equal_mean_free_paths": {"field along a": -28.1, "field along c": 27.5, "mean": -9.58}, "equal_relaxation_times": {"field along a": 41.9, "field along c": 112.0, "mean": 65.3}}, "r²SCAN with spin–orbit coupling": {"equal_mean_free_paths": {"field along a": -27.9, "field along c": 19.1, "mean": -12.2}, "equal_relaxation_times": {"field along a": 30.0, "field along c": 82.2, "mean": 47.4}}}, "its_mean_for_equal_paths": {"sign": "All 5 methods with a value have it negative, though they share that assumption.", "range_across_methods_1e-10_m3_C": 5.52, "as_percent_of_their_mean_size": 42.0, "equal_times_give_the_opposite_sign_in": ["r²SCAN", "PBEsol", "LAK", "HSE06", "r²SCAN with spin–orbit coupling"]}, "by_band_in_r²SCAN_for_equal_paths": {"about": "The bands near the Fermi level, upwards in energy, but for those with next to no part. Two that a screw axis sticks together on a face of the zone count as one.", "bands": [{"percent_of_the_conductivity": 18.9, "part_of_the_mean_Hall_coefficient_1e-10_m3_C": 11.3}, {"percent_of_the_conductivity": 27.1, "part_of_the_mean_Hall_coefficient_1e-10_m3_C": 13.0}, {"percent_of_the_conductivity": 53.9, "part_of_the_mean_Hall_coefficient_1e-10_m3_C": -37.9}]}, "magnetoresistance": {"about": "The rise of the resistivity in a field, in % and to no finer than 0.001, for equal paths. It depends only on the field times the path. A mean is over fields and currents along x, y and z. These values have no lab check.", "transverse_mean": {"r²SCAN": {"100 T nm": 1.4, "1000 T nm": 76.0}, "PBEsol": {"100 T nm": 1.5, "1000 T nm": 77.0}, "LAK": {"100 T nm": 1.4, "1000 T nm": 77.0}, "HSE06": {"100 T nm": 1.2, "1000 T nm": 76.0}, "r²SCAN with spin–orbit coupling": {"100 T nm": 1.4, "1000 T nm": 75.0}}, "longitudinal_mean": {"r²SCAN": {"100 T nm": 0.15, "1000 T nm": 3.1}, "PBEsol": {"100 T nm": 0.21, "1000 T nm": 4.3}, "LAK": {"100 T nm": 0.17, "1000 T nm": 3.2}, "HSE06": {"100 T nm": 0.11, "1000 T nm": 2.3}, "r²SCAN with spin–orbit coupling": {"100 T nm": 0.23, "1000 T nm": 5.0}}, "in_r²SCAN_at_100_T_nm": {"field along x": {"current along x": 0.16, "current along y": 1.0, "current along z": 1.9}, "field along y": {"current along x": 1.0, "current along y": 0.17, "current along z": 1.9}, "field along z": {"current along x": 1.2, "current along y": 1.2, "current along z": 0.12}}}, "Fermi_surface": {"r²SCAN": {"rho_lambda_1e-16_ohm_m2": {"along a": 65.4, "along c": 74.2, "mean": 68.1}, "mean_speed_1e5_m_s": 6.27, "ballistic_conductance_1e15_S_m2": {"(0001)": 0.0954, "(10-10)": 0.109, "(11-20)": 0.109, "(10-11)": 0.113}}, "PBEsol": {"rho_lambda_1e-16_ohm_m2": {"along a": 53.4, "along c": 62.1, "mean": 56.0}, "mean_speed_1e5_m_s": 5.61, "ballistic_conductance_1e15_S_m2": {"(0001)": 0.117, "(10-10)": 0.134, "(11-20)": 0.134, "(10-11)": 0.137}}, "LAK": {"rho_lambda_1e-16_ohm_m2": {"along a": 65.7, "along c": 75.1, "mean": 68.6}, "mean_speed_1e5_m_s": 6.43, "ballistic_conductance_1e15_S_m2": {"(0001)": 0.0945, "(10-10)": 0.108, "(11-20)": 0.109, "(10-11)": 0.112}}, "HSE06": {"rho_lambda_1e-16_ohm_m2": {"along a": 76.7, "along c": 92.9, "mean": 81.4}, "mean_speed_1e5_m_s": 7.32, "ballistic_conductance_1e15_S_m2": {"(0001)": 0.0771, "(10-10)": 0.0922, "(11-20)": 0.0928, "(10-11)": 0.095}}, "r²SCAN with spin–orbit coupling": {"rho_lambda_1e-16_ohm_m2": {"along a": 66.7, "along c": 67.3, "mean": 66.9}, "mean_speed_1e5_m_s": 5.89, "ballistic_conductance_1e15_S_m2": {"(0001)": 0.104, "(10-10)": 0.108, "(11-20)": 0.109, "(10-11)": 0.114}}}, "at_0_K": {"Hall_coefficient_1e-10_m3_C": {"r²SCAN": {"equal_mean_free_paths": {"field along a": -40.2, "field along c": 14.6, "mean": -21.9}, "equal_relaxation_times": {"field along a": 34.0, "field along c": 96.5, "mean": 54.8}}, "PBEsol": {"equal_mean_free_paths": {"field along a": -33.3, "field along c": 4.7, "mean": -20.6}, "equal_relaxation_times": {"field along a": 23.9, "field along c": 76.1, "mean": 41.3}}, "LAK": {"equal_mean_free_paths": {"field along a": -40.6, "field along c": 13.8, "mean": -22.5}, "equal_relaxation_times": {"field along a": 34.6, "field along c": 97.1, "mean": 55.4}}, "HSE06": {"equal_mean_free_paths": {"field along a": -19.6, "field along c": 34.1, "mean": -1.69}, "equal_relaxation_times": {"field along a": 43.5, "field along c": 115.0, "mean": 67.5}}, "r²SCAN with spin–orbit coupling": {"equal_mean_free_paths": {"field along a": -33.3, "field along c": 15.3, "mean": -17.1}, "equal_relaxation_times": {"field along a": 29.6, "field along c": 82.9, "mean": 47.3}}}, "largest_change_of_a_component_with_finer_meshes_and_sheets_in_r²SCAN": {"equal_mean_free_paths": {"1e-10_m3_C": 0.11, "percent_of_the_largest_component": 0.3}, "equal_relaxation_times": {"1e-10_m3_C": 0.083, "percent_of_the_largest_component": 0.1}}}, "copper_calculated_likewise": {"Hall_coefficient_at_295_K_1e-10_m3_C": {"with_the_phonons'_scattering": {"r²SCAN": -0.399, "PBEsol": -0.389, "RPBE": -0.477}, "equal_mean_free_paths": {"r²SCAN": -0.357, "PBEsol": -0.358, "LAK": -0.35, "HSE06": -0.375}, "equal_relaxation_times": {"r²SCAN": -0.452, "PBEsol": -0.453, "LAK": -0.444, "HSE06": -0.472}}, "transverse_magnetoresistance_at_100_T_nm_percent": {"r²SCAN": 0.027, "PBEsol": 0.027, "LAK": 0.027, "HSE06": 0.028}}, "structure_in_r²SCAN": {"conventional_cell": {"lengths_A": [4.2797, 4.2797, 7.1872], "angles_deg": [90.0, 90.0, 120.0]}, "primitive_vectors_A": [[4.2797, 0.0, 0.0], [-2.1399, 3.7063, 0.0], [0.0, 0.0, 7.1872]], "fractional_sites": [["Lu", 0.0, 0.0, 0.0], ["Lu", 0.0, 0.0, 0.5], ["Au", 0.3333, 0.6667, 0.2184], ["Au", 0.3333, 0.6667, 0.7816], ["Si", 0.6667, 0.3333, 0.2871], ["Si", 0.6667, 0.3333, 0.7129]]}, "notes_on_the_results": {"doubts": ["The mean Hall coefficient's sign depends on the scattering: r²SCAN's for equal paths is the opposite of that for equal times, and so may be wrong.", "In r²SCAN its bands' parts of the mean Hall coefficient for equal paths nearly cancel, so unequal scattering could change even its sign."]}, "run_times": ["r²SCAN relaxation of the crystal, with a search for lower electronic states, in our DFT code (6 atoms): 160 s on 32 vCPUs (Intel Xeon).", "r²SCAN Fermi sheets at 295 K, with their orbits in a magnetic field, in our DFT code (6 atoms): 22 s on 16 vCPUs (AMD EPYC).", "r²SCAN Fermi sheets at 0 K, with their orbits in a magnetic field, in our DFT code, 2 runs (6 atoms): 21 to 26 s each on 16 vCPUs (AMD EPYC, Intel Xeon).", "PBEsol Fermi sheets at 295 K, with their orbits in a magnetic field, in our DFT code (6 atoms): 19 s on 16 vCPUs (AMD EPYC).", "PBEsol Fermi sheets at 0 K, with their orbits in a magnetic field, in our DFT code (6 atoms): 10 s on 16 vCPUs (AMD EPYC).", "LAK Fermi sheets at 295 K, with their orbits in a magnetic field, in our DFT code (6 atoms): 23 s on 16 vCPUs (AMD EPYC).", "LAK Fermi sheets at 0 K, with their orbits in a magnetic field, in our DFT code (6 atoms): 30 s on 16 vCPUs (AMD EPYC 9755).", "HSE06 Fermi sheets at 295 K, with their orbits in a magnetic field, in our DFT code (6 atoms): 49 s on 16 vCPUs (AMD EPYC).", "HSE06 Fermi sheets at 0 K, with their orbits in a magnetic field, in our DFT code (6 atoms): 52 s on 16 vCPUs (Intel Xeon).", "r²SCAN with spin–orbit coupling Fermi sheets at 295 K, with their orbits in a magnetic field, in our DFT code (6 atoms): 128 s on 16 vCPUs (Intel Xeon).", "r²SCAN with spin–orbit coupling Fermi sheets at 0 K, with their orbits in a magnetic field, in our DFT code (6 atoms): 32 s on 16 vCPUs (AMD EPYC)."]}